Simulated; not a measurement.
{"formula": "RbNbBr3Cl3", "space_group": "R3m", "property": "spin–orbit splittings at the band edges", "method": {"name": "r²SCAN with spin–orbit coupling", "program": "dft", "known_error": "In our tests on 11 semiconductors with no atom heavier than tellurium, r²SCAN's split-off energies were typically 5% under the measured ones (in Carrier and Wei, arXiv:cond-mat/0403409), while its gaps are usually too narrow, and its spin splittings have had only one test against measurement (Sakano et al., arXiv:1205.3005)."}, "notes": ["The bands, and so the gap, were made self-consistent with spin–orbit coupling, with no atom moved.", "The remaining notes are on the crystal's structure and ground state.", "The gap of a halide in r²SCAN+rVV10 is typically 25 to 35% too narrow, by our tests."], "values": {"r²SCAN_gap_without_the_coupling_eV": 1.73, "r²SCAN_gap_with_the_coupling_eV": 1.62, "valence_top_at": "Γ", "conduction_bottom_at": "Γ", "valence_split_off_energy_eV": 0.21, "valence_spin_splitting_meV": 0, "valence_spin_splitting_coefficient_α_eV_Å": "under 0.05", "conduction_spin_splitting_meV": 0, "conduction_spin_splitting_coefficient_α_eV_Å": "under 0.05"}, "structure": {"cell": {"a": 7.269, "c": 17.283}, "sites": [["Rb", "3a", 0, 0, 0], ["Nb", "3a", 0, 0, 0.2528], ["Br", "9b", 0.1633, 0.8367, 0.3374], ["Cl", "9b", 0.1792, 0.8208, 0.8409]], "relaxed_in": "r²SCAN+rVV10", "starting_structure": "a calculated one, made by putting other elements into a structure from the Materials Project or the Crystallography Open Database and relaxing it with the learned potential PET-OMat"}, "ground_state": {"method": "r²SCAN+rVV10", "program": "dft", "energy_above_hull_meV_per_atom": 33, "magnetic_order": "none"}, "notes_on_the_results": {"notes": ["Without the coupling, the valence edge at Γ has three levels within 165 meV. With it, the second pair of levels there lies 103 meV lower than the first, and the third 308 meV lower. That fits one threefold level which the crystal field has split, with a split-off energy of 212 meV, though the levels' orbitals weren't examined.", "Without the coupling, the conduction edge isn't a threefold level that lies clear of the other bands, so it gets no split-off energy.", "Spins at the valence edge: the band's two branches lie within 1 meV of each other. Near Γ they have no splitting that is linear in k, or one with a coefficient under 0.05 eV Å. The fit gives about 0.039, which is too small to be resolved here.", "Spins at the conduction edge: the band's two branches lie within 1 meV of each other. Near Γ they have no splitting that is linear in k, or one with a coefficient under 0.05 eV Å. The fit gives about 0.020, which is too small to be resolved here."]}, "run_times": {"this_property": ["r²SCAN single point, 2 runs (8 atoms): 5 s (50 k-points) and 8 s (175 k-points) on 4 vCPUs (AMD EPYC).", "r²SCAN single point with band energies, 2 runs (8 atoms, 50 k-points): 5 s (bands at 8 k-points) and 8 s (bands at 33 k-points) on 4 vCPUs (AMD EPYC).", "r²SCAN+SOC single point with band energies (8 atoms, 50 k-points, with a search for the band edges over many further k-points): 14 s on 16 vCPUs (AMD EPYC).", "Together these used 5.5 vCPU-minutes."]}}